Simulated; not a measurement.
{"material": "amorphous Si₄₅Y₃₅B₂₀ oxynitride with 50% N", "nominal_atomic_percent": {"B": 8.4, "N": 28.99, "O": 28.99, "Si": 18.91, "Y": 14.71}, "how_its_cells_were_made": "The learned potential PET-MAD-S 1.6 cooled 6 melts of about 100 atoms (starting temperature 3900 to 4400 K) at 110 to 120 K/ps, with its pressure corrected to DFT's, to 45% of their starting temperature, and then to 300 K in a few ps. VASP, in r²SCAN+rVV10 without spin, then relaxed each glass's atoms and volume at 0 K. Springs kept the hot anions from pairing. So fast a quench leaves more disorder than a real glass has, and the composition may really crystallise or unmix.", "caution": "Some of these results are doubtful; see the notes after them.", "cell": "Number 6 of 6. One cell's values scatter about the glass's.", "atoms_in_the_cell": {"B": 8, "N": 29, "O": 29, "Si": 19, "Y": 15}, "structure": {"method": "A learned potential's quench, last relaxed in r²SCAN+rVV10 by our DFT code.", "cubic_cell_side_angstrom": 11.025, "positions_angstrom": {"B": [[6.91, 2.27, 0.39], [4.83, 0.78, 5.57], [5.19, 6.32, 5.49], [9.61, 5.71, 6.28], [9.17, 1.0, 3.07], [5.06, 10.49, 9.29], [4.83, 3.4, 4.53], [8.93, 1.85, 5.28]], "N": [[3.86, 10.81, 5.21], [10.08, 7.05, 2.14], [4.39, 2.52, 8.06], [4.47, 0.47, 9.9], [0.67, 7.35, 8.78], [8.32, 1.78, 3.98], [8.59, 10.5, 8.96], [3.87, 6.46, 5.61], [3.87, 3.86, 3.65], [7.37, 7.86, 1.51], [9.76, 4.37, 1.3], [6.48, 6.19, 5.5], [5.5, 9.28, 8.88], [4.41, 2.23, 5.4], [2.17, 4.34, 7.8], [6.38, 3.6, 4.49], [8.97, 4.95, 5.28], [6.15, 2.82, 10.36], [5.72, 7.07, 10.55], [7.84, 5.56, 2.96], [8.92, 10.7, 2.68], [3.53, 3.34, 10.27], [10.5, 1.5, 2.57], [1.86, 5.99, 3.5], [1.47, 7.4, 6.16], [10.68, 5.34, 7.18], [7.14, 3.08, 1.68], [9.6, 7.29, 6.45], [2.75, 8.49, 4.02]], "O": [[4.2, 9.04, 0.38], [2.13, 4.07, 1.56], [3.24, 7.72, 9.47], [5.89, 1.13, 3.2], [4.12, 5.82, 1.76], [8.49, 7.38, 9.93], [1.25, 7.46, 0.3], [10.76, 9.04, 4.58], [0.73, 10.16, 1.77], [3.63, 1.82, 1.3], [1.12, 0.2, 7.13], [1.67, 9.77, 9.99], [1.57, 0.94, 4.42], [6.11, 0.54, 6.01], [10.25, 1.37, 5.29], [9.98, 0.28, 0.21], [8.4, 2.05, 6.5], [7.48, 5.39, 0.27], [9.24, 1.94, 9.52], [5.47, 9.06, 3.73], [8.52, 9.7, 6.01], [1.45, 1.85, 0.12], [3.57, 10.44, 2.55], [0.09, 4.39, 9.72], [4.52, 5.22, 8.74], [7.51, 1.02, 0.28], [8.32, 8.1, 4.04], [0.65, 3.36, 4.29], [0.26, 2.64, 7.67]], "Si": [[8.11, 4.54, 1.58], [8.67, 0.55, 10.22], [4.7, 8.29, 10.04], [3.95, 9.67, 3.94], [10.36, 10.94, 1.76], [6.86, 2.41, 3.27], [3.02, 4.97, 2.71], [8.48, 7.23, 2.62], [1.62, 8.19, 9.89], [7.33, 7.08, 0.01], [3.55, 3.9, 8.64], [2.46, 6.98, 4.79], [7.42, 5.12, 4.59], [0.16, 7.0, 7.21], [0.27, 1.84, 4.06], [9.38, 8.52, 5.25], [2.63, 2.84, 0.58], [4.77, 2.11, 9.71], [0.48, 4.18, 8.13]], "Y": [[0.94, 8.09, 2.44], [1.52, 9.85, 5.58], [3.54, 1.48, 3.41], [10.51, 2.7, 0.1], [5.14, 7.81, 1.92], [10.55, 5.0, 3.4], [2.23, 2.02, 6.67], [7.83, 8.77, 8.13], [10.41, 6.26, 10.84], [5.22, 4.89, 10.94], [6.28, 2.61, 6.74], [10.03, 0.85, 7.64], [2.98, 6.49, 7.67], [2.75, 10.82, 0.49], [7.19, 10.39, 4.16]]}}, "density": {"method": "The volume that VASP's r²SCAN+rVV10 gave after the learned potential's quench.", "known_error": "It was 4% from the measured density (root mean square) in 45 oxide glasses and dense films.", "g_per_cm3": 3.5}, "thermal_conductivity": {"method": "Calculated by the harmonic theory of Allen and Feldman, in r²SCAN+rVV10 without spin, by our plane-wave PAW DFT code. That relaxed the cell's atoms again at its volume, to 0.003 eV/Å, and found its force constants by perturbation theory, at 500 eV and Γ. They were interpolated to 4×4×4 wavevectors, with the long-ranged forces of the Born charges. A mode's diffusivity sums its couplings to the others by the heat flux, and we gave that sum's delta function a Gaussian's standard deviation of 1.5 meV, which is four spacings of the lower half of the modes. The modes have Bose–Einstein statistics, and the structure is frozen at every temperature. Anharmonicity, the long free paths of sound waves, any electrons' heat and a film's interfaces are left out.", "known_error": "It usually reads low, and it failed its check on films. For about 55 bulk oxide glasses at room temperature, it gave a median 0.8 of the measured value, and 0.65 to 1.1 for eight in ten. About a quarter of those were measured as diffusivities, which we multiplied by our own heat capacities. For 19 oxide and nitride films the median was 0.8 too, but that range was 0.5 to 1.6, and it predicted the changes between one laboratory's films no better than assuming none. In–Zn and In–Ga–Zn oxides read 0.45 to 0.75, and no oxide of Hf or Zr could be checked. Other temperatures are nearly unchecked, and the cold values can be much lower still, as Si₃N₄'s was at 100 K.", "at_300_k_w_per_m_k": 0.677, "along_x_y_and_z_at_300_k_w_per_m_k": [0.682, 0.707, 0.641], "by_temperature_w_per_m_k": {"100 K": 0.343, "150 K": 0.47, "200 K": 0.561, "250 K": 0.627, "300 K": 0.677, "400 K": 0.742, "500 K": 0.782, "600 K": 0.807}}, "dielectric_response": {"method": "Perturbation theory in r²SCAN+rVV10 by our DFT code, on a shifted 2×2×2 mesh, with the ions' part from the harmonic modes at Γ. One soft mode can dominate that part in a cell.", "known_error": "These weren't themselves checked against measurements. In 356 oxide cells both constants were a median 2% above those of a method in VASP, whose static constant erred by about 25% against measured oxides. That one was 1.6 to 1.8 times too high for five of nine films with much La or Zr, and only 0.4 to 0.6 of the four highest measured constants, those of Nb₂O₅, SrTa₂O₆, LaLuO₃ and a bismuth borate.", "electronic_dielectric_constant": 3.55, "static_dielectric_constant": 9.24, "mean_born_charges_e": {"B": 1.87, "N": -2.37, "O": -2.05, "Si": 3.13, "Y": 3.58}}, "notes_on_the_results": {"caution": ["In this cell, as last relaxed in r²SCAN+rVV10 by our DFT code, boron has only two neighbours within 2 Å at 2 of 8 sites. The learned potential's fast quench often leaves such atoms, which a real glass needn't have. In r²SCAN+rVV10, cells with them typically have a harmonic mode at 1,800 to 2,100 cm⁻¹, which cells without them lack."]}, "run_times": ["r²SCAN+rVV10 relaxation, perturbation theory with a field and Allen–Feldman sums in our DFT code (100 atoms): 385 s on 16 vCPUs (AMD EPYC)."]}